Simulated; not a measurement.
{"formula": "La2Pd3AlSn4", "space_group": "P-4m2", "property": "Bader charges", "method": {"name": "r²SCAN, with Bader's analysis of the density", "program": "our DFT code", "known_error": "In our tests on over 100 crystals, our DFT code's and VASP's mean charges of an element differed by 0.01 e in the median, and by about 0.3 e at most, in perchlorates, where our DFT code's match a calculation with all the electrons."}, "notes": ["Sites are numbered by element in the order of the structure's list, and are given only where an element's atoms differ by 0.05 e or more.", "A Bader charge is not an oxidation state: in a salt it's usually smaller, and in an alloy it also counts how the atoms share the space.", "Our own script averages the atoms' charges, and gives any maximum of the density on a bond between two like atoms of a non-metal or metalloid to those atoms.", "Electrons between the atoms, as in an electride, count as an atom's unless the density has a maximum there.", "The values leave out spin–orbit coupling."], "values": {"mean_charges_e": {"La": 1.56, "Pd": -0.99, "Al": 1.16, "Sn": -0.33}, "charges_of_unlike_sites_e": {"Pd1": -0.87, "Pd2": -1.05, "Sn1": 0.14, "Sn2": 0.14, "Sn3": -0.8}, "mean_basin_volumes_Å3": {"La": 23.5, "Pd": 23.0, "Al": 12.8, "Sn": 25.0}}, "structure": {"cell": {"a": 4.445, "c": 11.581}, "sites": [["La", "2g", 0, 0.5, 0.252], ["Pd", "1a", 0, 0, 0], ["Pd", "2g", 0, 0.5, 0.635], ["Al", "1b", 0.5, 0.5, 0], ["Sn", "1c", 0.5, 0.5, 0.5], ["Sn", "1d", 0, 0, 0.5], ["Sn", "2g", 0, 0.5, 0.8612]], "relaxed_in": "r²SCAN", "starting_structure": "a calculated one from the Alexandria database"}, "ground_state": {"method": "r²SCAN", "program": "our DFT code", "energy_above_hull_meV_per_atom": 71, "magnetic_order": "none"}, "run_times": {"this_property": ["Our DFT code, r²SCAN single point with Bader charges (10 atoms, 384 k-points): 81 s on 4 vCPUs (Intel Xeon)."]}}